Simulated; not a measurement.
{"formula": "Al2S3", "space_group": "Fddd", "property": "spin–orbit splittings at the band edges", "method": {"name": "r²SCAN with spin–orbit coupling", "program": "dft", "known_error": "In our tests on 11 semiconductors with no atom heavier than tellurium, r²SCAN's split-off energies were typically 5% under the measured ones (in Carrier and Wei, arXiv:cond-mat/0403409), while its gaps are usually too narrow, and its spin splittings have had only one test against measurement (Sakano et al., arXiv:1205.3005)."}, "notes": ["The bands, and so the gap, were made self-consistent with spin–orbit coupling, with no atom moved.", "The crystal has an inversion, which with time reversal keeps every level twofold, so no band's spins are split.", "Coordinates of k are in the reciprocal axes of the conventional cell.", "The remaining notes are on the crystal's structure and ground state.", "The gap in r²SCAN is typically 20 to 30% too narrow, by our tests."], "caution": "The crystal's structure or ground state is in some doubt; see the notes after the results.", "values": {"r²SCAN_gap_without_the_coupling_eV": 2.02, "r²SCAN_gap_with_the_coupling_eV": 2.02, "valence_top_at": "near k = (0, 0, 0.67)", "conduction_bottom_at": "zone-boundary point k = (0, 1, 0)", "valence_spin_splitting_meV": 0, "valence_spin_splitting_coefficient_α_eV_Å": 0, "conduction_spin_splitting_meV": 0, "conduction_spin_splitting_coefficient_α_eV_Å": 0}, "measured": ["Measured on Al2S3 (wurtzite): band gap 4.1 eV (298 K).", "Measured on Al2S3 (α, P61): band gap 4.1 eV (300 K)."], "structure": {"origin_choice": 2, "cell": {"a": 6.937, "b": 9.918, "c": 20.822}, "sites": [["Al", "16g", 0.125, 0.125, 0.0473], ["Al", "16g", 0.125, 0.125, 0.3749], ["S", "16e", 0.3725, 0.125, 0.125], ["S", "32h", 0.1178, 0.3625, 0.2049]], "relaxed_in": "r²SCAN", "starting_structure": "a calculated one from the Open Quantum Materials Database"}, "ground_state": {"method": "r²SCAN", "program": "dft", "energy_above_hull_meV_per_atom": 56, "magnetic_order": "none"}, "notes_on_the_results": {"notes": ["Without the coupling, neither edge is a threefold level that lies clear of the other bands, so no split-off energy is given.", "The remaining notes are on the crystal's structure and ground state.", "The crystal lies 56 meV per atom above another structure of this formula, one from the Materials Project in space group I4_1/amd."]}, "run_times": {"this_property": ["r²SCAN+SOC single point with band energies (20 atoms, 32 k-points, with a search for the band edges over many further k-points): 37 s on 16 vCPUs (Intel Xeon)."]}}